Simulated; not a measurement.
{"series": "Core levels after adsorption of CO on Ru(0001)", "what_changes": "how the surface is ended", "about": "These values are gathered from the members' own records, and the series may have further members that aren't given here. A pair of members is compared in the methods that have both. The methods disagree on it if two put it in opposite orders, each by more than any stated margin, and it's otherwise too close to tell if one is within that margin. Signs are counted likewise. A percentage is null where the mean size is within the margin. Agreement between methods doesn't show that they're right.", "quantities": [{"quantity": "C 1s binding energy from the Fermi level, in eV", "methods_and_checks": ["Plane-wave PAW DFT in VASP 6.6.1, as the difference of total energies with and without a core hole, corrected on a surface for the hole's periodic images. Each functional takes the same structure, which r²SCAN+rVV10 in our DFT code relaxed, mostly from a learned potential's proposal. Each element's binding energies are tied to one measured line, so the functionals' agreement on their size shows little, and it's their changes between members that test them. The runs have a frozen core, and on our test molecules r²SCAN's 2p shifts of Al, Si, P and S were on average 6 to 7% larger than all-electron PySCF's, by up to 0.6 eV, and some metals' were off by as large a share or more. A small shift whose initial- and final-state parts nearly cancel can be off by a larger one. A member with unlike atoms of an element gives the sort that its note names. Unless the quantity names an element, that atom can be of another element from one member to the next, as the one that binds comes first. Outside metals each face has its own zero, its vacuum level, so a change of binding energy between faces includes that of their potentials, and spectra wouldn't show it as it stands. Members can differ in their site and coverage, and their own records have the known errors."], "members": [{"member": "bare Ru(0001)", "note": "1s of C in CO, bonded to O, and to Ru of the surface", "r²SCAN": 285.58, "RPBE": 285.44, "PBEsol": 285.64}, {"member": "Ru(0001), with a full layer of H in fcc hollows", "note": "1s of C in CO, bonded to O, and to Ru of the surface", "r²SCAN": 286.08, "RPBE": 285.89, "PBEsol": 286.07}, {"member": "Ru(0001), with a quarter layer of O in hcp hollows (2×2)", "note": "1s of C in CO, bonded to O, and to Ru of the surface", "r²SCAN": 285.58, "RPBE": 285.44, "PBEsol": 285.64}], "agreement": {"margin": 0.1, "all methods": {"on_each_member's_sign": {"agree": 3, "disagree": 0}, "on_each_pair's_order": {"agree": 2, "disagree": 0, "too_close_to_tell": 1}}, "RPBE against r²SCAN": {"on_each_member's_sign": {"agree": 3, "disagree": 0}, "on_each_pair's_order": {"agree": 2, "disagree": 0, "too_close_to_tell": 1}, "mean_difference": -0.157, "mean_absolute_difference_as_percent_of_the_mean_size": 0.1, "mean_absolute_difference_in_changes_between_members_as_percent_of_their_mean_size": 10.0}, "PBEsol against r²SCAN": {"on_each_member's_sign": {"agree": 3, "disagree": 0}, "on_each_pair's_order": {"agree": 2, "disagree": 0, "too_close_to_tell": 1}, "mean_difference": 0.0367, "mean_absolute_difference_as_percent_of_the_mean_size": 0.0, "mean_absolute_difference_in_changes_between_members_as_percent_of_their_mean_size": 14.0}}}, {"quantity": "shift from free CO's C bonded to O, in eV", "methods_and_checks": ["Plane-wave PAW DFT in VASP 6.6.1, as the difference of total energies with and without a core hole, corrected on a surface for the hole's periodic images. Each functional takes the same structure, which r²SCAN+rVV10 in our DFT code relaxed, mostly from a learned potential's proposal. Each element's binding energies are tied to one measured line, so the functionals' agreement on their size shows little, and it's their changes between members that test them. The runs have a frozen core, and on our test molecules r²SCAN's 2p shifts of Al, Si, P and S were on average 6 to 7% larger than all-electron PySCF's, by up to 0.6 eV, and some metals' were off by as large a share or more. A small shift whose initial- and final-state parts nearly cancel can be off by a larger one. A member with unlike atoms of an element gives the sort that its note names. Unless the quantity names an element, that atom can be of another element from one member to the next, as the one that binds comes first. Outside metals each face has its own zero, its vacuum level, so a change of binding energy between faces includes that of their potentials, and spectra wouldn't show it as it stands. Members can differ in their site and coverage, and their own records have the known errors."], "members": [{"member": "bare Ru(0001)", "note": "1s of C in CO, bonded to O, and to Ru of the surface; counted from free CO's C bonded to O", "r²SCAN": -5.71, "RPBE": -5.81, "PBEsol": -5.58}, {"member": "Ru(0001), with a full layer of H in fcc hollows", "note": "1s of C in CO, bonded to O, and to Ru of the surface; counted from free CO's C bonded to O", "r²SCAN": -5.26, "RPBE": -5.39, "PBEsol": -5.29}, {"member": "Ru(0001), with a quarter layer of O in hcp hollows (2×2)", "note": "1s of C in CO, bonded to O, and to Ru of the surface; counted from free CO's C bonded to O", "r²SCAN": -5.55, "RPBE": -5.66, "PBEsol": -5.45}], "agreement": {"margin": 0.1, "all methods": {"on_each_member's_sign": {"agree": 3, "disagree": 0}, "on_each_pair's_order": {"agree": 3, "disagree": 0}}, "RPBE against r²SCAN": {"on_each_member's_sign": {"agree": 3, "disagree": 0}, "on_each_pair's_order": {"agree": 3, "disagree": 0}, "mean_difference": -0.113, "mean_absolute_difference_as_percent_of_the_mean_size": 2.1, "mean_absolute_difference_in_changes_between_members_as_percent_of_their_mean_size": 6.7}, "PBEsol against r²SCAN": {"on_each_member's_sign": {"agree": 3, "disagree": 0}, "on_each_pair's_order": {"agree": 3, "disagree": 0}, "mean_difference": 0.0667, "mean_absolute_difference_as_percent_of_the_mean_size": 1.6, "mean_absolute_difference_in_changes_between_members_as_percent_of_their_mean_size": 35.6}}}, {"quantity": "O 1s binding energy from the Fermi level, in eV", "methods_and_checks": ["Plane-wave PAW DFT in VASP 6.6.1, as the difference of total energies with and without a core hole, corrected on a surface for the hole's periodic images. Each functional takes the same structure, which r²SCAN+rVV10 in our DFT code relaxed, mostly from a learned potential's proposal. Each element's binding energies are tied to one measured line, so the functionals' agreement on their size shows little, and it's their changes between members that test them. The runs have a frozen core, and on our test molecules r²SCAN's 2p shifts of Al, Si, P and S were on average 6 to 7% larger than all-electron PySCF's, by up to 0.6 eV, and some metals' were off by as large a share or more. A small shift whose initial- and final-state parts nearly cancel can be off by a larger one. A member with unlike atoms of an element gives the sort that its note names. Unless the quantity names an element, that atom can be of another element from one member to the next, as the one that binds comes first. Outside metals each face has its own zero, its vacuum level, so a change of binding energy between faces includes that of their potentials, and spectra wouldn't show it as it stands. Members can differ in their site and coverage, and their own records have the known errors."], "members": [{"member": "bare Ru(0001)", "note": "1s of O in CO, bonded to C", "r²SCAN": 531.71, "RPBE": 531.69, "PBEsol": 531.75}, {"member": "Ru(0001), with a full layer of H in fcc hollows", "note": "1s of O in CO, bonded to C", "r²SCAN": 532.4, "RPBE": 532.32, "PBEsol": 532.38}, {"member": "Ru(0001), with a quarter layer of O in hcp hollows (2×2)", "note": "1s of O in CO, bonded to C", "r²SCAN": 531.83, "RPBE": 531.81, "PBEsol": 531.87}], "agreement": {"margin": 0.1, "all methods": {"on_each_member's_sign": {"agree": 3, "disagree": 0}, "on_each_pair's_order": {"agree": 3, "disagree": 0}}, "RPBE against r²SCAN": {"on_each_member's_sign": {"agree": 3, "disagree": 0}, "on_each_pair's_order": {"agree": 3, "disagree": 0}, "mean_difference": -0.04, "mean_absolute_difference_as_percent_of_the_mean_size": 0.0, "mean_absolute_difference_in_changes_between_members_as_percent_of_their_mean_size": 8.7}, "PBEsol against r²SCAN": {"on_each_member's_sign": {"agree": 3, "disagree": 0}, "on_each_pair's_order": {"agree": 3, "disagree": 0}, "mean_difference": 0.02, "mean_absolute_difference_as_percent_of_the_mean_size": 0.0, "mean_absolute_difference_in_changes_between_members_as_percent_of_their_mean_size": 8.7}}}, {"quantity": "shift from free CO's O bonded to C, in eV", "methods_and_checks": ["Plane-wave PAW DFT in VASP 6.6.1, as the difference of total energies with and without a core hole, corrected on a surface for the hole's periodic images. Each functional takes the same structure, which r²SCAN+rVV10 in our DFT code relaxed, mostly from a learned potential's proposal. Each element's binding energies are tied to one measured line, so the functionals' agreement on their size shows little, and it's their changes between members that test them. The runs have a frozen core, and on our test molecules r²SCAN's 2p shifts of Al, Si, P and S were on average 6 to 7% larger than all-electron PySCF's, by up to 0.6 eV, and some metals' were off by as large a share or more. A small shift whose initial- and final-state parts nearly cancel can be off by a larger one. A member with unlike atoms of an element gives the sort that its note names. Unless the quantity names an element, that atom can be of another element from one member to the next, as the one that binds comes first. Outside metals each face has its own zero, its vacuum level, so a change of binding energy between faces includes that of their potentials, and spectra wouldn't show it as it stands. Members can differ in their site and coverage, and their own records have the known errors."], "members": [{"member": "bare Ru(0001)", "note": "1s of O in CO, bonded to C; counted from free CO's O bonded to C", "r²SCAN": -5.89, "RPBE": -5.99, "PBEsol": -5.82}, {"member": "Ru(0001), with a full layer of H in fcc hollows", "note": "1s of O in CO, bonded to C; counted from free CO's O bonded to C", "r²SCAN": -5.25, "RPBE": -5.39, "PBEsol": -5.34}, {"member": "Ru(0001), with a quarter layer of O in hcp hollows (2×2)", "note": "1s of O in CO, bonded to C; counted from free CO's O bonded to C", "r²SCAN": -5.61, "RPBE": -5.72, "PBEsol": -5.57}], "agreement": {"margin": 0.1, "all methods": {"on_each_member's_sign": {"agree": 3, "disagree": 0}, "on_each_pair's_order": {"agree": 3, "disagree": 0}}, "RPBE against r²SCAN": {"on_each_member's_sign": {"agree": 3, "disagree": 0}, "on_each_pair's_order": {"agree": 3, "disagree": 0}, "mean_difference": -0.117, "mean_absolute_difference_as_percent_of_the_mean_size": 2.1, "mean_absolute_difference_in_changes_between_members_as_percent_of_their_mean_size": 6.2}, "PBEsol against r²SCAN": {"on_each_member's_sign": {"agree": 3, "disagree": 0}, "on_each_pair's_order": {"agree": 3, "disagree": 0}, "mean_difference": 0.00667, "mean_absolute_difference_as_percent_of_the_mean_size": 1.2, "mean_absolute_difference_in_changes_between_members_as_percent_of_their_mean_size": 25.0}}}, {"quantity": "shift from the substrate's own line, of a surface atom that the species has changed, in eV", "methods_and_checks": ["Plane-wave PAW DFT in VASP 6.6.1, as the difference of total energies with and without a core hole, corrected on a surface for the hole's periodic images. Each functional takes the same structure, which r²SCAN+rVV10 in our DFT code relaxed, mostly from a learned potential's proposal. Each element's binding energies are tied to one measured line, so the functionals' agreement on their size shows little, and it's their changes between members that test them. The runs have a frozen core, and on our test molecules r²SCAN's 2p shifts of Al, Si, P and S were on average 6 to 7% larger than all-electron PySCF's, by up to 0.6 eV, and some metals' were off by as large a share or more. A small shift whose initial- and final-state parts nearly cancel can be off by a larger one. A member with unlike atoms of an element gives the sort that its note names. Unless the quantity names an element, that atom can be of another element from one member to the next, as the one that binds comes first. Outside metals each face has its own zero, its vacuum level, so a change of binding energy between faces includes that of their potentials, and spectra wouldn't show it as it stands. Members can differ in their site and coverage, and their own records have the known errors."], "members": [{"member": "bare Ru(0001)", "note": "3d5/2 of surface Ru bonded to 9 Ru, and to C of the species", "r²SCAN": -0.09, "RPBE": -0.1, "PBEsol": -0.12}, {"member": "Ru(0001), with a full layer of H in fcc hollows", "note": "3d5/2 of surface Ru bonded to 3 H and 9 Ru, and to C of the species", "r²SCAN": 0.32, "RPBE": 0.29, "PBEsol": 0.24}, {"member": "Ru(0001), with a quarter layer of O in hcp hollows (2×2)", "note": "3d5/2 of surface Ru bonded to 9 Ru, and to C of the species", "r²SCAN": -0.21, "RPBE": -0.2, "PBEsol": -0.21}], "agreement": {"margin": 0.1, "all methods": {"on_each_member's_sign": {"agree": 2, "disagree": 0, "too_close_to_tell": 1}, "on_each_pair's_order": {"agree": 2, "disagree": 0, "too_close_to_tell": 1}}, "RPBE against r²SCAN": {"on_each_member's_sign": {"agree": 2, "disagree": 0, "too_close_to_tell": 1}, "on_each_pair's_order": {"agree": 2, "disagree": 0, "too_close_to_tell": 1}, "mean_difference": -0.01, "mean_absolute_difference_as_percent_of_the_mean_size": 8.1, "mean_absolute_difference_in_changes_between_members_as_percent_of_their_mean_size": 7.5}, "PBEsol against r²SCAN": {"on_each_member's_sign": {"agree": 2, "disagree": 0, "too_close_to_tell": 1}, "on_each_pair's_order": {"agree": 2, "disagree": 0, "too_close_to_tell": 1}, "mean_difference": -0.0367, "mean_absolute_difference_as_percent_of_the_mean_size": 17.7, "mean_absolute_difference_in_changes_between_members_as_percent_of_their_mean_size": 15.1}}}]}